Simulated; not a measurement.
{"formula": "CdGeN2", "space_group": "Pna2_1", "property": "elastic stiffness", "method": {"name": "r²SCAN, from the stresses under strains of about 1% with the atoms relaxed, at 0 K", "program": "dft", "known_error": "In our tests of r²SCAN on semiconductors and insulators without moments, the bulk modulus was typically 6% from the measured one (167 crystals), and the shear modulus 4%, mostly too high (57)."}, "notes": ["The constants are the independent ones, in Voigt's notation, with x along a and y in the plane of a and b.", "The first three moduli are a polycrystal's, as Hill's means of Reuss's and Voigt's bounds, and they give the sound speeds and the Debye temperature. The hydrostatic bulk modulus is a single crystal's, in the limit of zero pressure. The minimum conductivity is Cahill's estimate of what vibrations alone would carry in the same solid fully disordered, at high temperature, and isn't the crystal's.", "An elastically stable crystal can still have unstable vibrations.", "The remaining notes are on the crystal's structure and ground state.", "The gap in r²SCAN is typically 20 to 30% too narrow, by our tests."], "structure": {"cell": {"a": 5.613, "b": 6.891, "c": 5.425}, "sites": [["Cd", "4a", 0.0789, 0.1236, 0], ["Ge", "4a", 0.0662, 0.6254, 0.0033], ["N", "4a", 0.0475, 0.5928, 0.3435], ["N", "4a", 0.1143, 0.1576, 0.4151]], "relaxed_in": "r²SCAN", "starting_structure": "a calculated one from the Materials Project"}, "values": {"bulk_modulus_GPa": 163, "shear_modulus_GPa": 75.6, "young_modulus_GPa": 196, "poisson_ratio": 0.3, "elastically_stable": true, "elastic_constants_GPa": {"C11": 253, "C12": 126, "C13": 84.5, "C22": 267, "C23": 112, "C33": 302, "C44": 76.8, "C55": 57.9, "C66": 83.9}, "density_g_per_cm3": 6.74, "hydrostatic_bulk_modulus_GPa": 162, "bulk_modulus_bounds_GPa": [162, 163], "shear_modulus_bounds_GPa": [74.2, 77.0], "universal_anisotropy_index": 0.19, "bulk_over_shear_modulus": 2.15, "young_moduli_along_x_y_z_GPa": [189, 186, 249], "linear_compressibilities_along_x_y_z_per_TPa": [2.41, 1.78, 1.98], "longitudinal_sound_speed_km_per_s": 6.25, "transverse_sound_speed_km_per_s": 3.35, "mean_sound_speed_km_per_s": 3.74, "debye_temperature_K": 472, "minimum_lattice_thermal_conductivity_W_per_m_K": 1.3}, "ground_state": {"method": "r²SCAN", "program": "dft", "energy_above_hull_meV_per_atom": 0, "magnetic_order": "none"}, "run_times": {"this_property": ["r²SCAN relaxation in a fixed cell for the elastic constants (16 atoms, 96 k-points, 5 steps): 18 s on 16 vCPUs (AMD EPYC).", "r²SCAN relaxation in a fixed cell for the elastic constants, 6 runs (16 atoms, 96 k-points): from 32 s (2 steps) to 73 s (5 steps) on 4 vCPUs, summing to 5.4 min.", "Together these used 26 vCPU-minutes."]}}